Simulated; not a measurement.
{"formula": "SrAg3Si", "space_group": "P4/nmm", "property": "optical response and colour of a metal", "method": {"name": "r²SCAN", "program": "dft", "known_error": "In our tests on 21 metals, its reflectance near 633 nm missed the measured one by 4 percentage points in the median, but by 19 to 28 in copper, TiN and AuAl₂, and in an earlier test by 38 in VN."}, "notes": ["The spectrum is that of independent particles, without local fields or spin–orbit coupling. The free electrons' damping isn't calculated, but taken as 0.1 eV. The transitions between bands are smeared by 0.1 eV, and their lifetimes, which would smooth peaks and dips, are left out.", "A reflectance is a flat surface's at normal incidence, and the colour is that of its mirror reflection in daylight. They and ε are means over polarisations. The film is free-standing and has that mean ε, and the sunlight is AM1.5G. The sphere is far smaller than the wavelength, and a value for a range is a mean over photon energy.", "r²SCAN puts the filled d bands of Ag too high, so any transitions from them begin too low, in a true metal by some tenths of an eV.", "The lowest plasmon is taken as the first energy at which ε₁ rises through zero with an ε₂ under 2, or under 5 if that zero is sharp. The strongest peak of energy loss can lie far higher. Over 8 eV ε₁ often grazes zero, so the plasmon can be many eV wide, and another zero could have counted. Its energy hasn't been tested against measurement."], "structure": {"origin_choice": 2, "cell": {"a": 6.236, "c": 5.583}, "sites": [["Sr", "2a", 0.75, 0.25, 0], ["Ag", "2c", 0.25, 0.25, 0.1846], ["Ag", "4e", 0, 0, 0.5], ["Si", "2c", 0.25, 0.25, 0.7346]], "relaxed_in": "r²SCAN", "starting_structure": "a guess, made by putting other elements into a structure that a learned potential had relaxed, and scaling its cell"}, "values": {"unscreened_plasma_energy_of_free_electrons_eV": 4.75, "least_unscreened_plasma_energy_over_polarisations_eV": 4.16, "polarisation_of_plasmon_and_onset": "along c", "lowest_plasmon_eV": 8.15, "interband_onset_eV": null, "reflectance_percent": {"450 nm": 60, "550 nm": 63, "633 nm": 58, "650 nm": 57}, "permittivity_at_633_nm": {"ε1": -3.3, "ε2": 20}, "interband_ε2": {"0.5 eV": 19, "0.75 eV": 13, "1 eV": 13, "1.25 eV": 20, "1.5 eV": 20, "2 eV": 20, "3 eV": 5.9, "5 eV": 4.4}, "plasmonic_quality_−ε1/ε2_at_633_nm": 0.16, "colour_CIELAB": {"L*": 83, "a*": -6, "b*": 2, "C*": 6}, "sunlight_absorbed_by_an_opaque_piece_percent": 40, "daylight_through_a_10_nm_film_percent": 25, "width_of_hyperbolic_range_eV": 0.0, "absorption_of_a_small_sphere_in_water_um2_per_um3": {"400 to 700 nm": 25, "700 to 1350 nm": 6.5}, "mean_interband_ε2_from_800_to_2500_nm": 16}, "ground_state": {"method": "r²SCAN", "program": "dft", "energy_above_hull_meV_per_atom": 53, "magnetic_order": "none"}, "notes_on_the_results": {"notes": ["The free electrons' plasma energy is 4.75 eV (4.2 across c and 5.7 along c). The plasmon is given for light polarised along c, where the crystal conducts best. That polarisation's ε₁ first rises through zero at 4.35 eV, but with an ε₂ of 3.7 that is too damped to count as a plasmon. With such a loss a zero counts only if its width is under a fifth of its energy, and this one's width is 1.82 eV. The lowest zero that is sharp, or has little loss, is the plasmon at 8.15 eV.", "Up to 8 eV, the mean ε₂ of the transitions between bands has a local peak of 21 at 1.4 eV. For light polarised along c, the ε₂ of the transitions between bands is already over 1 at 0.3 eV, the lowest energy that is looked at, so no onset is given. A clear window, in which it stays under 1 just above the plasmon, is looked for only where the plasmon lies under 5 eV.", "At 633 nm, depending on the polarisation, it reflects 55% across c and 63% along c, a contrast of 9 points by the unrounded values.", "Between 0.5 and 5 eV, a small sphere of it in water absorbs with its most prominent peak at 3.99 eV, where its cross-section for each volume is 77 μm² per μm³ and ε is −1.4 + 3.8i. The sphere's plasmon needs ε₁ near −3.5 and a small ε₂.", "From 0.96 eV to 1.92 eV, ε₁ is negative for one polarisation and positive for another, and that is the widest of several such stretches. But to count as hyperbolic it has to be larger in size than ε₂ in both, and no such range is 0.05 eV wide. Within that stretch it comes nearest at 1.16 eV, where ε is 6.8 + 17i across c and −12 + 21i along c."]}, "run_times": {"this_property": ["r²SCAN single point with independent-particle optics (10 atoms, 288 k-points, 144 bands, k·p interpolation between the k-points): 92 s on 4 vCPUs (AMD EPYC)."]}}